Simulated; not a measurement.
{"formula": "Na6CrH8", "space_group": "Fm-3m", "property": "magnetocrystalline anisotropy and orbital moments", "method": {"name": "r²SCAN with spin–orbit coupling, by second variation with a local stand-in for r²SCAN's exchange–correlation kernel in the spins' response", "program": "dft", "known_error": "We haven't tested its orbital moments against measurements."}, "notes": ["Orbital moments are means over a site's atoms, within atomic spheres, in second variation, and positive where parallel to the atom's spin.", "The finest k-mesh has 216 points, with 118 empty bands and a smearing of 0.1 eV.", "The remaining notes are on the crystal's structure and ground state.", "r²SCAN can give a metal moments that are too large, or that the real one lacks, and can choose the wrong order.", "r²SCAN puts the magnetic metals Cr, Fe and Co too low in energy beside many of their compounds, so this crystal's energy above the hull may be too high."], "caution": "The crystal's structure or ground state is in some doubt; see the notes after the results.", "structure": {"cell": {"a": 9.355}, "sites": [["Na", "24d", 0, 0.25, 0.25], ["Cr", "4a", 0, 0, 0], ["H", "8c", 0.25, 0.25, 0.25], ["H", "24e", 0.1925, 0, 0]], "relaxed_in": "r²SCAN", "starting_structure": "a calculated one, made by putting other elements into a structure from the Materials Project or the Crystallography Open Database and relaxing it with the learned potential PET-OMat"}, "values": {"anisotropy_constant_MJ_per_m3": null, "spin_magnetisation_T": 0.23, "orbital_moments_μB": {"spins along a": {"Cr": -0.015}}}, "ground_state": {"method": "r²SCAN", "program": "dft", "energy_above_hull_meV_per_atom": 45, "magnetic_order": "ferromagnetic"}, "notes_on_the_results": {"notes": ["Spin–orbit coupling is added to the collinear state by second variation. In r²SCAN the spin moments within atomic spheres are Cr 2.46 μB.", "The crystal and its order are cubic, so to second order in the coupling no direction is favoured. The fourth-order constant that is left isn't calculated. In a metal it is usually some hundredths of a MJ/m³, but can be much more where an atom has a large orbital moment.", "The remaining notes are on the crystal's structure and ground state.", "The ground state's bands, in r²SCAN, touch or overlap only slightly, and that functional can close a real gap."]}, "run_times": {"this_property": ["r²SCAN single point with force-theorem magnetic anisotropy (15 atoms, 6×6×6 k-mesh, spin-polarised): 49 s on 4 vCPUs (Intel Xeon)."]}}